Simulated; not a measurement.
{"formula": "LiSb3O4Br2", "space_group": "Amm2", "property": "electric field gradients and quadrupole couplings", "method": {"name": "r²SCAN", "program": "dft", "known_error": "In our tests on 74 crystals, 83 quadrupole couplings of various elements lay typically 10% from the measured ones, and within 25% four times in five, though small ones can be far off."}, "notes": ["The gradients are for atoms at rest. Vzz is the tensor's principal value of largest size. A coupling is the size of eQVzz/h, for the isotope's tabulated quadrupole moment Q (Stone, IAEA, INDC(NDS)-0833, 2021). A site's number counts its element's sites in the structure's order.", "Spin–orbit coupling is left out, which can move the gradients at and beside Sb. In our tests it moved some heavy elements' by next to nothing, and Bi's in Bi₂Se₃ by over half.", "The remaining notes are on the crystal's structure and ground state.", "The gap in r²SCAN is typically 20 to 30% too narrow, by our tests."], "structure": {"cell": {"a": 5.343, "b": 5.354, "c": 12.328}, "sites": [["Li", "2a", 0, 0, 0], ["Sb", "2a", 0, 0, 0.3489], ["Sb", "2b", 0.5, 0, 0.5257], ["Sb", "2b", 0.5, 0, 0.8504], ["O", "8f", 0.2562, 0.243, 0.4358], ["Br", "2a", 0, 0, 0.6922], ["Br", "2b", 0.5, 0, 0.1808]], "relaxed_in": "r²SCAN", "starting_structure": "a calculated one, made by putting other elements into a structure from the Materials Project or the Crystallography Open Database and relaxing it with the learned potential PET-OMat"}, "values": {"sites": {"Li": {"Vzz_1e21_V_per_m2": 0.23, "asymmetry": 0.0, "isotope": "7Li", "quadrupole_coupling_size_MHz": 0.219, "highest_NQR_line_MHz": 0.109}, "Sb1": {"Vzz_1e21_V_per_m2": -16.6, "asymmetry": 0.18, "isotope": "121Sb", "quadrupole_coupling_size_MHz": 218, "highest_NQR_line_MHz": 64.8}, "Sb2": {"Vzz_1e21_V_per_m2": -23.5, "asymmetry": 0.04, "isotope": "121Sb", "quadrupole_coupling_size_MHz": 309, "highest_NQR_line_MHz": 92.6}, "Sb3": {"Vzz_1e21_V_per_m2": -17.1, "asymmetry": 0.19, "isotope": "121Sb", "quadrupole_coupling_size_MHz": 224, "highest_NQR_line_MHz": 66.7}, "O": {"Vzz_1e21_V_per_m2": -6.76, "asymmetry": 0.26, "isotope": "17O", "quadrupole_coupling_size_MHz": 4.19, "highest_NQR_line_MHz": 1.24}, "Br1": {"Vzz_1e21_V_per_m2": 7.38, "asymmetry": 0.46, "Vzz_axis": "along c", "isotope": "79Br", "quadrupole_coupling_size_MHz": 55.1, "highest_NQR_line_MHz": 28.5}, "Br2": {"Vzz_1e21_V_per_m2": 6.31, "asymmetry": 0.65, "Vzz_axis": "along c", "isotope": "79Br", "quadrupole_coupling_size_MHz": 47.1, "highest_NQR_line_MHz": 25.2}}}, "ground_state": {"method": "r²SCAN", "program": "dft", "energy_above_hull_meV_per_atom": 20, "magnetic_order": "none"}, "notes_on_the_results": {"notes": ["By Löwdin's projections, Br1's p orbital along the axis of Vzz holds 1.82 electrons, and the two across it 1.85 each on average; Br2's p orbital along the axis of Vzz holds 1.83 electrons, and the two across it 1.86 each on average. These counts move charge from anions to cations, so they compare only between sites with like neighbours, and to about 0.03 electron. In our tests an imbalance of under 0.2 electron followed the gradient poorly."]}, "run_times": {"this_property": ["r²SCAN single point with electric field gradients (10 atoms, 200 k-points): 18 s on 4 vCPUs (Intel Xeon).", "r²SCAN single point (10 atoms, 200 k-points): 20 s on 4 vCPUs (Intel Xeon).", "Together these used 2.5 vCPU-minutes."]}}